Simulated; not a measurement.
{"formula": "Sr4AsPCl2", "space_group": "P2/m", "property": "effective masses", "method": {"name": "r²SCAN+rVV10 without spin–orbit coupling or phonons, as the bare bands' conductivity masses, averaged over each edge's carriers at 300 K", "program": "The DFT code and BoltzTraP2 26.3.1", "known_error": "In our tests against HSE06 with spin–orbit coupling, r²SCAN's mean masses were 8% off for the electrons of 12 semiconductors and 13% off for the holes of nine, which were mostly too light."}, "notes": ["A carrier's mass is the harmonic mean over directions.", "The distance to the next band is the least at one k-point, among the states within 0.1 eV of the edge.", "Coordinates of k are in the reciprocal axes of the conventional cell.", "The remaining notes are on the crystal's structure and ground state.", "The gap in r²SCAN+rVV10 is typically 20 to 30% too narrow, by our tests."], "values": {"electron_mass_mₑ": 0.47, "electron_masses_by_direction_mₑ": {"at 5° from a": 0.45, "at 5° from the normal to the ab plane": 0.47, "along b": 0.48}, "electron_density_of_states_mass_mₑ": 1.0, "effective_density_of_conduction_states_at_300_K_per_cm3": 2.7e+19, "conduction_bottom_at": "zone-boundary point k = (0.5, 0.5, −0.5)", "distance_to_the_next_conduction_band_eV": 0.0, "hole_mass_mₑ": 2.1, "hole_masses_by_direction_mₑ": {"along b": 0.95, "at 18° from the normal to the ab plane": 4.2, "at 18° from a": 7.6}, "hole_density_of_states_mass_mₑ": 3.0, "effective_density_of_valence_states_at_300_K_per_cm3": 1.3e+20, "valence_top_at": "Γ", "distance_to_the_next_valence_band_eV": 0.01}, "structure": {"cell": {"a": 7.465, "b": 4.451, "c": 7.711, "beta": 110.14}, "sites": [["Sr", "2m", 0.223, 0, 0.7377], ["Sr", "2n", 0.2242, 0.5, 0.2448], ["As", "1a", 0, 0, 0], ["P", "1f", 0, 0.5, 0.5], ["Cl", "1e", 0.5, 0.5, 0], ["Cl", "1g", 0.5, 0, 0.5]], "relaxed_in": "r²SCAN+rVV10", "starting_structure": "a calculated one from the Alexandria database"}, "ground_state": {"method": "r²SCAN+rVV10", "program": "dft", "energy_above_hull_meV_per_atom": 19, "magnetic_order": "none"}, "notes_on_the_results": {"notes": ["The conduction band comes within 0.02 eV of its bottom at Γ too."]}, "run_times": {"this_property": ["r²SCAN+rVV10 single point with band energies, 5 runs (8 atoms, 45 k-points): from 8 s (bands at 72 k-points) to 19 s (bands at 259 k-points) on 16 vCPUs (Intel Xeon), summing to 73 s.", "r²SCAN+rVV10 single point with band energies (8 atoms, 45 k-points, bands at 9 k-points): 18 s on 4 vCPUs (Intel Xeon).", "BoltzTraP2, band interpolation and Boltzmann transport (8 atoms, 6 bands, 584 irreducible k-points): 31 s on 4 vCPUs (AMD EPYC).", "Together these used 23 vCPU-minutes."]}}